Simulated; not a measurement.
{"formula": "Ag3Ge5P6", "space_group": "I-43m", "property": "band gap", "method": {"name": "HSE06, without phonons or spin–orbit coupling, but for the values that name the coupling", "program": "dft", "known_error": "In our tests on 80 compounds of Cu or Ag, HSE06 missed the measured gap by 0.35 eV on average, and was usually too narrow."}, "notes": ["HSE06's band edges were sought on its k-mesh, at points where the ground state's bands lie at or near their edges, and where its own levels pointed to a narrower gap. So a place that symmetry doesn't fix is usually taken from those bands, and is only rough.", "Coordinates of k are in the reciprocal axes of the conventional cell."], "values": {"band_gap_eV": 0.93, "gap_type": "indirect", "valence_top_at": "near k = (0.73, 0.25, 0.18)", "conduction_bottom_at": "near k = (0.67, 0, 0)", "least_direct_gap_eV": 0.97, "least_direct_gap_at": "near k = (0.67, 0, 0)", "band_gap_with_spin_orbit_eV": 0.93}, "measured": ["Measured: band gap 0.76 eV (single crystal, p-type)."], "structure": {"cell": {"a": 10.358}, "sites": [["Ag", "12e", 0.1951, 0, 0], ["Ge", "8c", 0.2123, 0.2123, 0.2123], ["Ge", "12d", 0.25, 0.5, 0], ["P", "24g", 0.1284, 0.1284, 0.6391]], "relaxed_in": "r²SCAN", "starting_structure": "a measured one from the Crystallography Open Database"}, "ground_state": {"method": "r²SCAN", "program": "dft", "energy_above_hull_meV_per_atom": 0, "band_gap_eV": 0.68, "magnetic_order": "none"}, "notes_on_the_results": {"notes": ["At their nearest, the two edges' k-points lie 0.19 Å⁻¹ apart.", "Spin–orbit coupling doesn't change the gap in r²SCAN on this structure, and so is taken not to change HSE06's."]}, "run_times": {"this_property": ["HSE06 single point with band energies (28 atoms, 3×3×3 k-mesh, bands at 3 k-points): 55 s on 32 vCPUs (AMD EPYC).", "r²SCAN+SOC single point with band energies (28 atoms, 3×3×3 k-mesh, with a search for the band edges over many further k-points): 83 s on 16 vCPUs (AMD EPYC).", "Together these used 51 vCPU-minutes.", "Of these, the runs added for a study of the band edges with spin–orbit coupling (methods run: r²SCAN+SOC) used 22 vCPU-minutes.", "A calculation may also rest on runs that weren't added for it."]}}